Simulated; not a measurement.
{"formula": "PdTiF6", "space_group": "R-3", "property": "altermagnetism and spin splitting", "method": {"name": "r²SCAN", "program": "dft", "known_error": "Its classing of a given order agreed with a second analysis for all 137 antiferromagnets in our tests, so it is as sure as the calculated order and structure."}, "notes": ["The remaining notes are on the crystal's structure and ground state.", "r²SCAN can choose the wrong magnetic order, or give one to a crystal that really has none."], "caution": "The crystal's structure or ground state is in some doubt; see the notes after the results.", "values": {"is_altermagnet": false, "largest_spin_moment_within_a_sphere_μB": 1.45}, "structure": {"cell": {"a": 5.152, "c": 14.113}, "sites": [["Pd", "3a", 0, 0, 0], ["Ti", "3b", 0, 0, 0.5], ["F", "18f", 0.0276, 0.3801, 0.2435]], "relaxed_in": "r²SCAN", "starting_structure": "a calculated one, made by putting other elements into a structure from the Materials Project or the Crystallography Open Database and relaxing it with the learned potential PET-OMat"}, "ground_state": {"method": "r²SCAN", "program": "dft", "energy_above_hull_meV_per_atom": 0, "magnetic_order": "antiferromagnetic"}, "notes_on_the_results": {"notes": ["In the calculated order, spins are opposed in 2/3 of the Pd–Pd pairs at 5.15 Å and in 1/3 at 5.57 Å. The real crystal's pattern can be another.", "It isn't an altermagnet, since a translation takes one spin's atoms to the other's, which makes the two spins' bands the same at every k-point. None of the orders that were searched is one.", "The remaining notes are on the crystal's structure and ground state.", "Without a U, the gap in r²SCAN of a compound with moments on an open d shell can be several times too narrow."]}}